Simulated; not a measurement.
{"formula": "BaCa2Sb2", "space_group": "P-3m1", "property": "refractive index and optical absorption", "method": {"name": "r²SCAN+rVV10 by independent particles, moved to HSE06's gap, without excitons, local fields, phonons or spin–orbit coupling", "program": "dft", "known_error": "In our tests on 54 crystals with direct gaps over 1.2 eV, it missed the refractive index measured below the gap by 3% on average, while Abbe numbers were about a quarter too high, and absorption near the edge was often only half the measured."}, "notes": ["If p, d or f levels of Sb form a band edge, spin–orbit coupling mixes them, which can shrink the spread between polarisations.", "The onsets share the error of HSE06's gap. In our tests on 150 semiconductors to which it gave 1 to 4 eV, HSE06 missed the measured gap by 0.3 eV on average, and was up to about 1 eV too narrow in ionic ones.", "The remaining notes are on the crystal's structure and ground state.", "The gap in r²SCAN+rVV10 is typically 20 to 30% too narrow, by our tests."], "caution": "Some of these results are doubtful; see the notes after them.", "structure": {"cell": {"a": 5.167, "c": 8.324}, "sites": [["Ba", "1a", 0, 0, 0], ["Ca", "2d", "1/3", "2/3", 0.3628], ["Sb", "2d", "1/3", "2/3", 0.7496]], "relaxed_in": "r²SCAN+rVV10", "starting_structure": "a calculated one, made by putting other elements into a structure from the Materials Project or the Crystallography Open Database and relaxing it with the learned potential PET-OMat"}, "values": {"refractive_index_at_long_wavelengths": 2.65, "electronic_permittivity": 7.02, "refractive_index_at_589_nm": 3.3, "refractive_index_at_589_nm_by_polarisation": {"across c": 3.35, "along c": 3.19}, "birefringence_at_long_wavelengths": 0.032, "birefringence_at_589_nm": 0.158, "abbe_number": null, "onset_of_direct_absorption_at_1_per_μm_eV": 2.16, "onset_above_band_gap_eV": 0.42, "onset_of_direct_absorption_at_10_per_μm_eV": 2.43, "direct_absorption_at_589_nm_per_μm": 0, "efficiency_of_an_ideal_solar_cell_0.5_μm_thick_by_direct_absorption_percent": 14.8}, "ground_state": {"method": "r²SCAN+rVV10", "program": "dft", "energy_above_hull_meV_per_atom": 0, "magnetic_order": "none"}, "notes_on_the_results": {"notes": ["Every transition is moved up by 0.36 eV, which makes the least direct gap 2.16 eV, as in HSE06. The band gap in HSE06 is 1.73 eV, and without phonons nothing is absorbed between the two.", "The transition across r²SCAN+rVV10's least direct gap, at M, is allowed: its Kane energy 2|p|²/m is 1.61 eV, as a mean over polarisations (2.4 across c and 0.00 along c).", "Some polarisation reaches 1 per μm at 2.16 eV, and at 2.37 eV all of them do, a spread of 0.22 eV. By axis, it is first reached at 2.16 eV across c and 2.37 eV along c.", "Up to 9 eV, the mean ε₂, smoothed, has peaks of 10 at 3.4 eV and 11 at 4.5 eV.", "The mean index rises by 0.5140 from 656 to 486 nm, for an Abbe number of 4.5, which doesn't count, since the crystal absorbs at or near those wavelengths.", "Sunlight (AM1.5G) offers 21.6 mA/cm² above the band gap of 1.73 eV, of which a film 500 nm thick on a mirror, with no reflection at its front, absorbs 11.3 by direct transitions. With only the radiative loss of a perfect absorber with that gap, a film's efficiency would be 14.8%. With so indirect a gap a real film also absorbs with a phonon's help, as silicon does, and could be far more efficient.", "Spin–orbit coupling, which is left out, narrows the least direct gap by 0.05 eV, and may move the onsets by as much."]}, "run_times": {"this_property": ["HSE06 single point with band energies (5 atoms, 108 k-points, bands at 3 k-points): 23 s on 16 vCPUs (AMD EPYC).", "r²SCAN+rVV10 single point with independent-particle optics, 2 runs (5 atoms, 144 k-points): 15 s (1 k-point for the optics, 27 empty bands) and 3.1 min (48 empty bands) on 4 vCPUs (AMD EPYC).", "Together these used 20 vCPU-minutes."]}}